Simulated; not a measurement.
{"formula": "HgS", "space_group": "F-43m", "property": "dilute substitutional solute", "of": {"solute": "Cu"}, "method": {"name": "r²SCAN+rVV10 supercell, relaxed in a fixed cell and corrected for its strain", "program": "dft", "known_error": "In pure non-magnetic metals, plain r²SCAN missed 22 measured heats of solution by 0.13 eV on average and up to 0.5, 32 changes of volume by 0.6 Å³ and up to 3.8, with transition metals' the worst, and 18 bindings with a vacancy by 0.07 eV and up to 0.2, and all three heats at saturation were 0.3 to 0.7 eV too high; no compound was checked."}, "notes": ["One atom of Cu took the place of one of Hg or S in a supercell of 54 atoms that repeats every 12.5 Å, and the atoms were relaxed in the fixed cell. Each of two unlike sites was calculated.", "The values leave out spin–orbit coupling.", "The remaining notes are on the crystal's structure and ground state.", "A real form can lie above another if it is made at high pressure or temperature. DFT can also misrank two forms, as r²SCAN puts rutile above anatase, and hcp Co above bcc."], "caution": "Some of these results are doubtful; see the notes after them.", "values": {"replaces": "Hg", "heat_of_solution_from_its_element_eV": -0.09, "chemical_potential_of_the_replaced_atom_for_that_heat_from_its_element_eV": -0.4, "heat_of_solution_at_saturation_eV": 0.47, "change_of_volume_Å3_per_solute_atom": -21.9, "strongest_binding_with_a_neighbouring_vacancy_that_is_not_rare_at_that_chemical_potential_eV": null}, "structure": {"cell": {"a": 5.895}, "sites": [["Hg", "4a", 0, 0, 0], ["S", "4c", 0.25, 0.25, 0.25]], "relaxed_in": "r²SCAN+rVV10", "starting_structure": "a measured one from the Crystallography Open Database"}, "ground_state": {"method": "r²SCAN+rVV10", "program": "dft", "energy_above_hull_meV_per_atom": 42, "magnetic_order": "none"}, "notes_on_the_results": {"notes": ["With a lone vacancy of Hg, a check fails. It seems to shift the Fermi level of so small a supercell, which can make its energy far too high. So any figure below for the binding energy is only as calculated, and doesn't count as a value.", "Its heat of solution on Hg is −0.09 eV, counted from fcc Cu (space group Fm-3m), so dissolving it gives off heat. That is for the growth of the host that favours the solute most, with a chemical potential, counted from the element at 0 K, of −0.40 eV for Hg, in equilibrium with elemental S. The heat would be 1.62 eV on S, in the growth that favours each. So those differences needn't be site preferences. The Cu prefers the site of Hg to that of S by 2.11 eV where the host is grown poorest in Hg, and the site of Hg to that of S by 1.31 eV where it is poorest in S. At saturation the heat on Hg is 0.47 eV, with chemical potentials, counted from the elements at 0 K, of −0.20 eV for Cu and −0.03 eV for Hg, in equilibrium with solid CuS from the Materials Project. The higher the heat at saturation, the less dissolves.", "With the Cu on Hg, relaxing moves the nearest atoms: 4 S by 0.25 Å inwards. The Cu stays on the site, and as nearest neighbours has 4 S at 2.30 Å. By the cell's stress and the host's bulk modulus, each atom of Cu would shrink the crystal by 21.9 Å³, or 85% of a mean atom's volume. For the fixed cell's strain, 0.04 eV has been taken off its energy there. For a large misfit, larger cells changed the heats by up to 0.2 eV in our three tests, and may change them by more. The Cu has next to no moment.", "Its binding energy with a vacancy of S at 2.55 Å is 0.07 eV, so they attract. There the Cu, which is on Hg, moves 0.66 Å away from the empty site. With other neighbours it is −0.05 eV for Hg at 4.17 Å. Each is counted from the solute and the vacancy in cells of their own, with every cell corrected for its strain. A lone vacancy takes 1.51 eV on S and 1.91 eV on Hg, in the growth for which the heat of solution is given. A kind that takes over 0.3 eV more than the cheapest is rare, and its binding doesn't count.", "With the Cu on S, a check fails. It seems to shift the Fermi level of so small a supercell, which can make its energy far too high. That bears only on a much dearer site's figure. With a vacancy of Hg at 4.17 Å, a check fails. It seems to shift the Fermi level of so small a supercell, which can make its energy far too high. That bears only on the figures for a pair that doesn't count.", "No site between the atoms was calculated. Each cell was relaxed again after the Cu, or a lone vacancy's neighbour, had been pushed 0.3 Å off its place, so that no symmetry could hold it. That lowered the cell's energy by 0.95 eV for the lone Cu on S and 0.38 eV for the lone vacancy of S, and the results above are for those forms. A lower form may still have been missed. Zero-point motion and the entropy of vibrations are left out.", "Only the neutral solute was calculated. The host's bands only touch or overlap slightly, so the real crystal may have a gap, and a charged solute may then cost less.", "The remaining notes are on the crystal's structure and ground state.", "The crystal lies 42 meV per atom above another structure of this formula, a measured one (COD 9012082) in space group P3_221.", "The ground state's bands, in r²SCAN+rVV10, touch or overlap only slightly, and that functional can close a real gap."]}, "run_times": {"this_property": ["Choice of a supercell: 2 s on 16 vCPUs (AMD EPYC).", "r²SCAN+rVV10 single point (2 atoms, 15×15×15 k-mesh): 8 s on 4 vCPUs (AMD EPYC).", "r²SCAN+rVV10 single point, 2 runs (2 atoms, 15×15×15 k-mesh): 6 s each on 4 vCPUs (AMD EPYC).", "r²SCAN+rVV10 single point, 13 runs: from 24 s (54 atoms, 16 k-points, spin-polarised) to 5.0 min (53 atoms, 5×5×5 k-mesh, spin-polarised) on 16 vCPUs, summing to 21 min.", "r²SCAN+rVV10 relaxation in a fixed cell, 20 runs (16 k-points): from 14 s (53 atoms, 5 steps) to 4.4 min (54 atoms, 20 steps) on 16 vCPUs (AMD EPYC), summing to 22 min.", "r²SCAN+rVV10 relaxation in a fixed cell (53 atoms, 16 k-points, 7 steps): 38 s on 16 vCPUs (AMD EPYC).", "Together these used 12 vCPU-hours.", "Its runs, timed or not, include those on the perfect crystal, but not any shared ones behind its elements' energies and its competing phases."]}}